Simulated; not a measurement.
{"formula": "BaZrO3", "space_group": "Pm-3m", "property": "point defect", "of": {"defect": "interstitial H"}, "method": {"name": "r²SCAN supercell at one k-point, searched from several starting structures in PBEsol, relaxed in VASP, given its energies by single points in our DFT code, corrected for its size, and set against HSE06's band edges", "program": "VASP 6.6.1 for the supercells' structures, with our DFT code for their energies, our DFT code for the band edges and the permittivity, and pydefect 0.10.1 for the correction", "known_error": "Hydrogen's levels were 0.07 eV from measured ones on average in eight semiconductors, though in wide gaps it came out deep where a shallow state is also seen; formation energies were 0.5 eV off for Schottky and Frenkel pairs, nearly all in halides, and a like calculation of neutral oxygen vacancies was 0.8 eV off. All those tests but the oxygen vacancies' had VASP's energies for the supercells, and not our DFT code's. The cells weren't relaxed again in our DFT code, which would usually change the energies only slightly."}, "notes": ["Charges from +1 to −1 were calculated, in a supercell of 60 atoms whose images lie 10.3 Å apart. There, at one mean-value k-point, away from Γ, VASP relaxed ten defect structures with PBEsol, and then, with r²SCAN, the best at each charge that the defect held. A relaxation stops, often at its first step in the second functional, once it is predicted to gain under 4 meV more in the first or 8 meV in the second, and that gain is counted. One that runs out of steps may have up to 50 meV left. The size correction (after Kumagai and Oba) uses a static permittivity of 54.", "Only its likeliest places were calculated, so a lower one may have been missed. Only the nearest neighbours are listed, so longer bonds may be left out. HSE06 often makes so wide a gap too narrow, by a few tenths of an eV or, in the widest, by over 2 eV, so levels may lie further from one edge or both than is given, and one just inside the true gap may be missed. The edges' error also passes into the formation energies of charged states, and of those with a shallow or localised carrier.", "The remaining notes are on the crystal's structure and ground state.", "The gap in r²SCAN is typically 20 to 30% too narrow, by our tests."], "values": {"host_band_gap_eV": 4.69, "stable_charges": [1, -1], "transition_levels": [{"charges": "+1/-1", "above_valence_band_eV": 3.9, "below_conduction_band_eV": 0.78}], "formation_energy_with_fermi_level_at_valence_band_top_eV": {"+1": -1.54, "-1": 6.27}, "formation_energy_with_fermi_level_in_mid_gap_eV": 0.8, "growth_for_these_energies": {"favours_the_defect": "most", "chemical_potentials_from_elements_at_0_K_eV": {"H": -0.71}, "in_equilibrium_with": ["H₂ gas at 1000 K and 1 bar"]}}, "structure": {"cell": {"a": 4.205}, "sites": [["Ba", "1a", 0, 0, 0], ["Zr", "1b", 0.5, 0.5, 0.5], ["O", "3c", 0, 0.5, 0.5]], "relaxed_in": "r²SCAN", "starting_structure": "a measured one from the Crystallography Open Database"}, "ground_state": {"method": "r²SCAN", "program": "our DFT code", "energy_above_hull_meV_per_atom": 0, "magnetic_order": "none"}, "notes_on_the_results": {"notes": ["Aligned by the mean electrostatic potential, HSE06's valence-band top lies 0.72 eV below r²SCAN's, and its conduction-band bottom 0.28 eV above r²SCAN's, whose gap is 3.68 eV with the supercell's settings. Unless it is said below, a deep level stays put while those edges move, so its depth changes by that edge's shift.", "The formation energies and levels are from single points in our DFT code with r²SCAN, at the same k-point, on the structures that VASP relaxed: the perfect cell's and the defect's at charges of +1, 0 and −1. The elements' energies are our DFT code's too, as the chemical potentials are. The structures, the spins and the orbitals that decide which states count are VASP's. So are r²SCAN's own gap and band edges above.", "The level (+1/−1) takes more than one electron at once (negative U), and there the charge 0 lies 0.78 eV higher by a hydrogen-like estimate.", "At a charge of +1, it has 1 O at 0.97 Å. At a charge of −1, it has 3 O at 2.11 to 2.47 Å, 2 Zr at 2.18 to 2.23 Å and 2 Ba at 2.47 Å, and one O atom has moved 1.0 Å away from it.", "H₂ is taken as no richer than at 1000 K and 1 bar, and all else is at 0 K. Steam and hydrogen's other gaseous compounds are counted only as solids at 0 K, so in a crystal that hydrogen reduces easily the true formation energy is higher. With the Fermi level less than 1.54 eV above the valence-band top its energy is below zero, so it would form until it had pushed the Fermi level back."]}, "run_times": {"this_property": ["Our DFT code, r²SCAN single point, 5 runs: from 2 s (5 atoms, 128 k-points) to 71 s (61 atoms, 1 k-point, spin-polarised) on 4 vCPUs, summing to 2.8 min.", "Our DFT code, HSE06 single point with band energies (5 atoms, 5×5×5 k-mesh, bands at 1 k-point): 8 s on 16 vCPUs (AMD EPYC).", "Our DFT code, r²SCAN single point with band energies (5 atoms, 256 k-points, bands at 4 k-points): 4 s on 4 vCPUs (AMD EPYC).", "Our DFT code, r²SCAN DFPT Γ-point phonons, permittivity and Born charges with their ground state (5 atoms, 128 k-points, 128-point k-mesh for the density and further k-points of its own for the field's response): 17 s on 4 vCPUs (AMD EPYC).", "pydefect, finite-size charge corrections, 12 runs: 2 to 3 s each on 4 vCPUs, summing to 25 s.", "Its runs, timed or not, include those on the perfect crystal, and any on an element, but not those behind its hull of competing phases."]}}